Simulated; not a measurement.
{"formula": "Ba4Nb14O23", "space_group": "Cmmm", "property": "vacancy", "of": {"defect": "Ba vacancy", "charge": 0}, "method": {"name": "r²SCAN supercell, relaxed in a fixed cell", "program": "dft", "known_error": "In 25 pure metals the vacancy's energy was 0.3 eV from the measured one on average and up to 1.1 eV off; no alloy or metallic compound was checked, and of magnetic compounds only two oxides, whose O vacancies were 0.3 and 0.9 eV too high."}, "notes": ["It is in a supercell of 82 atoms that repeats every 8.3 Å.", "In the compound the chemical potential of Ba is at most its element's, and wherever it is lower, the vacancy costs less by as much."], "values": {"formation_energy_with_its_atom_put_in_its_element_eV": 4.04, "the_same_with_no_atom_moved_eV": 4.98, "element_as": "bcc Ba (space group Im-3m)", "change_of_net_moment_muB": 0.0}, "structure": {"cell": {"a": 12.471, "b": 20.834, "c": 4.154}, "sites": [["Ba", "8p", 0.1692, 0.3981, 0], ["Nb", "2a", 0, 0, 0], ["Nb", "2c", 0.5, 0, 0.5], ["Nb", "4h", 0.1632, 0, 0.5], ["Nb", "4i", 0, 0.2034, 0], ["Nb", "4j", 0, 0.099, 0.5], ["Nb", "4j", 0, 0.2975, 0.5], ["Nb", "8q", 0.1597, 0.201, 0.5], ["O", "2b", 0.5, 0, 0], ["O", "4g", 0.1706, 0, 0], ["O", "4h", 0.339, 0, 0.5], ["O", "4i", 0, 0.1002, 0], ["O", "4i", 0, 0.3039, 0], ["O", "4j", 0, 0.4045, 0.5], ["O", "8p", 0.1668, 0.1962, 0], ["O", "8q", 0.1665, 0.3013, 0.5], ["O", "8q", 0.1699, 0.0996, 0.5]], "relaxed_in": "r²SCAN", "starting_structure": "a measured one from the Crystallography Open Database"}, "ground_state": {"method": "r²SCAN", "program": "dft", "energy_above_hull_meV_per_atom": 0, "magnetic_order": "none"}, "notes_on_the_results": {"notes": ["Relaxing moves the nearest atoms: 12 O by 0.07 Å outwards on average.", "A learned potential (PET-OMat) gave DFT its first guess, and found no other low minimum by pushing the atoms around this vacancy."]}, "run_times": {"this_property": ["The learned potential PET-OMat, relaxations of a supercell with a vacancy (81 atoms, 1 defect position): 32 s on 16 vCPUs (AMD EPYC).", "r²SCAN relaxation in a fixed cell, 2 runs (16 k-points): 64 s (82 atoms, 5 steps) and 83 s (81 atoms, 7 steps) on 16 vCPUs (AMD EPYC).", "r²SCAN single point, 4 runs (81 atoms): from 44 s (16 k-points) to 5.2 min (175 k-points) on 16 vCPUs (AMD EPYC), summing to 9.8 min.", "r²SCAN single point, 2 runs (41 atoms): 53 s (32 k-points) and 2.6 min (350 k-points) on 4 vCPUs (Intel Xeon).", "Together these used 3.6 vCPU-hours.", "Its runs, timed or not, include those on the perfect crystal, but not any shared ones behind its element's energy."]}}